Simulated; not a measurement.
{"formula": "Sc2Ni", "space_group": "Fd-3m", "property": "electric field gradients and quadrupole couplings", "method": {"name": "r²SCAN", "program": "our DFT code", "known_error": "In our tests on 74 crystals, 83 quadrupole couplings of various elements lay typically 10% from the measured ones, and within 25% four times in five, though small ones can be far off."}, "notes": ["The gradients are for atoms at rest. Vzz is the tensor's principal value of largest size. A coupling is the size of eQVzz/h, for the isotope's tabulated quadrupole moment Q (Stone, IAEA, INDC(NDS)-0833, 2021). A site's number counts its element's sites in the structure's order.", "The gradient at Ni is less sure than the known error says. In our repeats of gradients over 0.3 × 10²¹ V/m² that passed our other checks, our DFT code's and VASP's sizes differed by over a quarter at 17 of 48 sites of Ni and 12 of 44 of Ir, against 4% of all others.", "The remaining notes are on the crystal's structure and ground state.", "A real form can lie above another if it is made at high pressure or temperature. DFT can also misrank two forms, as r²SCAN puts rutile above anatase, and hcp Co above bcc."], "caution": "Some of these results are doubtful; see the notes after them.", "structure": {"origin_choice": 2, "cell": {"a": 12.063}, "sites": [["Sc", "16c", 0, 0, 0], ["Sc", "48f", 0.4389, 0.125, 0.125], ["Ni", "32e", 0.2097, 0.2097, 0.2097]], "relaxed_in": "r²SCAN", "starting_structure": "a calculated one from the Materials Project"}, "values": {"sites": {"Sc1": {"Vzz_1e21_V_per_m2": -2.02, "asymmetry": 0.0, "Vzz_axis": "along ⟨111⟩", "isotope": "45Sc", "quadrupole_coupling_size_MHz": 10.7, "highest_NQR_line_MHz": 2.3}, "Sc2": {"Vzz_1e21_V_per_m2": -2.18, "asymmetry": 0.4, "Vzz_axis": "along ⟨110⟩ (towards a neighbouring Ni)", "isotope": "45Sc", "quadrupole_coupling_size_MHz": 11.6, "highest_NQR_line_MHz": 2.44}, "Ni": {"Vzz_1e21_V_per_m2": 0.87, "asymmetry": 0.0, "isotope": "61Ni", "quadrupole_coupling_size_MHz": 3.4, "highest_NQR_line_MHz": 1.7}}}, "ground_state": {"method": "r²SCAN", "program": "our DFT code", "energy_above_hull_meV_per_atom": 16, "magnetic_order": "none"}, "notes_on_the_results": {"notes": ["At Ni, a coarser mesh of k-points may change the gradient by up to a quarter, or by 0.04 × 10²¹ V/m² where it is small.", "The remaining notes are on the crystal's structure and ground state.", "The crystal lies 16 meV per atom above another structure of this formula, one built by analogy with a form of Sc₂Pt, in space group Pnma."]}, "run_times": {"this_property": ["Our DFT code, r²SCAN single point with electric field gradients (24 atoms, 432 k-points): 12 s on 16 vCPUs (AMD EPYC).", "Our DFT code, r²SCAN single point with electric field gradients (24 atoms, 6×6×6 k-mesh): 30 s on 4 vCPUs (AMD EPYC).", "Together these used 5.2 vCPU-minutes."]}}